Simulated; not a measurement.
{"formula": "BiMn2O2(PO4)", "space_group": "Pnma", "property": "infrared spectrum", "method": {"name": "r²SCAN+U (U = 1.7 eV on Mn), from the harmonic vibrations at Γ and the Born charges, with those charges from Berry phases, and with the electronic permittivity in HSE06", "program": "dft", "known_error": "In our tests of r²SCAN on 200 measured infrared and Raman lines of 41 crystals, half of the frequencies were within 1.6% and nine in ten within 7%, soft ones worst, but no intensity was compared with a measurement; none of those tests was on a magnet."}, "notes": ["In our tests HSE06's electronic permittivity was 5% below the measured one in MnO, and 7 to 25% below PBEsol+U's in four oxides.", "By symmetry, the optical modes are 18Ag + 12B1g + 18B2g + 12B3g, seen in Raman spectra alone; 17B1u + 11B2u + 17B3u, seen in infrared spectra alone; and 12Au, seen in neither.", "Only a few kinds of bond are examined in naming a mode's motion, so it may also stretch others.", "The lines are at their harmonic, transverse frequencies. Stability away from Γ wasn't calculated. Intensities are areas, averaged over directions and for a mole of the formula as it's written. A relative one has the largest as 100, and is null where symmetry forbids the line. Brackets give the direction of the field that is absorbed. Only the main shares of the kinetic energy are given.", "The values leave out spin–orbit coupling.", "The remaining notes are on the crystal's structure and ground state.", "In our tests on oxides, the gap in r²SCAN with a U missed measured ones by 0.5 eV on average, and was about as often too wide as too narrow.", "With spin–orbit coupling a gap in r²SCAN+U is usually too narrow, so it needn't be nearer the real one than the gap without.", "r²SCAN+U can choose the wrong magnetic order, or give one to a crystal that really has none."], "caution": "The crystal's structure or ground state is in some doubt; see the notes after the results.", "values": {"infrared_active_lines": 45, "strongest_line_cm-1": 961, "its_intensity_km_per_mol": 1157, "total_intensity_km_per_mol": 7084, "highest_polar_longitudinal_frequency_cm-1": 1120, "lines": [{"frequency_cm-1": 31, "symmetry": "Au", "relative_intensity": null, "raman_active": false, "kinetic_energy": "Bi 57%, O 22%, Mn 20%"}, {"frequency_cm-1": 41, "symmetry": "B2u (∥ b)", "relative_intensity": 5, "raman_active": false, "kinetic_energy": "O 90%", "motion": "turns PO₄ groups"}, {"frequency_cm-1": 58, "symmetry": "Au", "relative_intensity": null, "raman_active": false, "kinetic_energy": "O 63%, Bi 29%", "motion": "turns PO₄ groups"}, {"frequency_cm-1": 60, "symmetry": "B3u (∥ a)", "relative_intensity": 0, "raman_active": false, "kinetic_energy": "Bi 72%, Mn 16%"}, {"frequency_cm-1": 67, "symmetry": "B3g", "relative_intensity": null, "raman_active": true, "kinetic_energy": "O 47%, Mn 29%"}, {"frequency_cm-1": 72, "symmetry": "B1u (∥ c)", "relative_intensity": 0, "raman_active": false, "kinetic_energy": "Bi 87%"}, {"frequency_cm-1": 73, "symmetry": "Ag", "relative_intensity": null, "raman_active": true, "kinetic_energy": "Mn 38%, Bi 37%, O 16%"}, {"frequency_cm-1": 73, "symmetry": "B1g", "relative_intensity": null, "raman_active": true, "kinetic_energy": "O 52%, Mn 30%"}, {"frequency_cm-1": 74, "symmetry": "B2g", "relative_intensity": null, "raman_active": true, "kinetic_energy": "Bi 74%, Mn 20%"}, {"frequency_cm-1": 78, "symmetry": "B2u (∥ b)", "relative_intensity": 4, "raman_active": false, "kinetic_energy": "Bi 40%, O 36%, Mn 16%"}, {"frequency_cm-1": 83, "symmetry": "B3g", "relative_intensity": null, "raman_active": true, "kinetic_energy": "O 53%, Mn 40%"}, {"frequency_cm-1": 86, "symmetry": "Ag", "relative_intensity": null, "raman_active": true, "kinetic_energy": "Bi 48%, O 31%"}, {"frequency_cm-1": 92, "symmetry": "B1u (∥ c)", "relative_intensity": 2, "raman_active": false, "kinetic_energy": "O 54%, P 17%, Mn 15%", "motion": "shifts PO₄ groups"}, {"frequency_cm-1": 102, "symmetry": "B3u (∥ a)", "relative_intensity": 4, "raman_active": false, "kinetic_energy": "O 40%, Bi 37%"}, {"frequency_cm-1": 106, "symmetry": "B1g", "relative_intensity": null, "raman_active": true, "kinetic_energy": "Mn 70%, O 28%"}, {"frequency_cm-1": 111, "symmetry": "B3g", "relative_intensity": null, "raman_active": true, "kinetic_energy": "O 63%, Mn 31%"}, {"frequency_cm-1": 112, "symmetry": "B2g", "relative_intensity": null, "raman_active": true, "kinetic_energy": "O 65%, Bi 17%"}, {"frequency_cm-1": 118, "symmetry": "Ag", "relative_intensity": null, "raman_active": true, "kinetic_energy": "O 49%, Mn 40%"}, {"frequency_cm-1": 118, "symmetry": "B3u (∥ a)", "relative_intensity": 0, "raman_active": false, "kinetic_energy": "O 55%, Mn 29%"}, {"frequency_cm-1": 120, "symmetry": "B2g", "relative_intensity": null, "raman_active": true, "kinetic_energy": "Mn 51%, O 24%"}, {"frequency_cm-1": 121, "symmetry": "B1u (∥ c)", "relative_intensity": 3, "raman_active": false, "kinetic_energy": "Mn 49%, O 33%"}, {"frequency_cm-1": 130, "symmetry": "B1g", "relative_intensity": null, "raman_active": true, "kinetic_energy": "Bi 50%, O 48%"}, {"frequency_cm-1": 132, "symmetry": "B1u (∥ c)", "relative_intensity": 1, "raman_active": false, "kinetic_energy": "Mn 52%, O 36%"}, {"frequency_cm-1": 133, "symmetry": "Ag", "relative_intensity": null, "raman_active": true, "kinetic_energy": "Bi 79%"}, {"frequency_cm-1": 136, "symmetry": "Au", "relative_intensity": null, "raman_active": false, "kinetic_energy": "O 51%, Mn 27%, P 15%"}, {"frequency_cm-1": 136, "symmetry": "B2g", "relative_intensity": null, "raman_active": true, "kinetic_energy": "Mn 54%, O 19%, Bi 16%"}, {"frequency_cm-1": 142, "symmetry": "B3g", "relative_intensity": null, "raman_active": true, "kinetic_energy": "Bi 74%, O 23%"}, {"frequency_cm-1": 146, "symmetry": "Ag", "relative_intensity": null, "raman_active": true, "kinetic_energy": "Mn 62%, O 20%"}, {"frequency_cm-1": 148, "symmetry": "Au", "relative_intensity": null, "raman_active": false, "kinetic_energy": "O 85%, Mn 15%", "motion": "turns PO₄ groups"}, {"frequency_cm-1": 151, "symmetry": "B2g", "relative_intensity": null, "raman_active": true, "kinetic_energy": "Bi 67%, O 18%"}, {"frequency_cm-1": 157, "symmetry": "Ag", "relative_intensity": null, "raman_active": true, "kinetic_energy": "Mn 57%, O 31%"}, {"frequency_cm-1": 158, "symmetry": "B2u (∥ b)", "relative_intensity": 0, "raman_active": false, "kinetic_energy": "O 60%, Mn 39%", "motion": "turns PO₄ groups"}, {"frequency_cm-1": 159, "symmetry": "B3u (∥ a)", "relative_intensity": 0, "raman_active": false, "kinetic_energy": "Mn 92%"}, {"frequency_cm-1": 160, "symmetry": "B1g", "relative_intensity": null, "raman_active": true, "kinetic_energy": "O 85%", "motion": "turns PO₄ groups"}, {"frequency_cm-1": 167, "symmetry": "B1g", "relative_intensity": null, "raman_active": true, "kinetic_energy": "O 60%, Bi 18%"}, {"frequency_cm-1": 172, "symmetry": "B2g", "relative_intensity": null, "raman_active": true, "kinetic_energy": "Mn 80%"}, {"frequency_cm-1": 178, "symmetry": "Au", "relative_intensity": null, "raman_active": false, "kinetic_energy": "O 54%, Mn 35%"}, {"frequency_cm-1": 185, "symmetry": "B2u (∥ b)", "relative_intensity": 15, "raman_active": false, "kinetic_energy": "Mn 51%, O 41%"}, {"frequency_cm-1": 191, "symmetry": "B1u (∥ c)", "relative_intensity": 2, "raman_active": false, "kinetic_energy": "Mn 60%, O 22%"}, {"frequency_cm-1": 199, "symmetry": "Au", "relative_intensity": null, "raman_active": false, "kinetic_energy": "Mn 79%, O 21%"}, {"frequency_cm-1": 207, "symmetry": "B3g", "relative_intensity": null, "raman_active": true, "kinetic_energy": "O 89%", "motion": "turns PO₄ groups"}, {"frequency_cm-1": 208, "symmetry": "B3u (∥ a)", "relative_intensity": 7, "raman_active": false, "kinetic_energy": "Mn 41%, O 30%, Bi 17%"}, {"frequency_cm-1": 212, "symmetry": "B2u (∥ b)", "relative_intensity": 10, "raman_active": false, "kinetic_energy": "Mn 50%, O 50%"}, {"frequency_cm-1": 218, "symmetry": "B3u (∥ a)", "relative_intensity": 16, "raman_active": false, "kinetic_energy": "Mn 53%, O 32%"}, {"frequency_cm-1": 230, "symmetry": "B1u (∥ c)", "relative_intensity": 0, "raman_active": false, "kinetic_energy": "Mn 82%"}, {"frequency_cm-1": 236, "symmetry": "B1g", "relative_intensity": null, "raman_active": true, "kinetic_energy": "Mn 68%, O 22%"}, {"frequency_cm-1": 238, "symmetry": "B3g", "relative_intensity": null, "raman_active": true, "kinetic_energy": "Mn 67%, O 22%"}, {"frequency_cm-1": 239, "symmetry": "Ag", "relative_intensity": null, "raman_active": true, "kinetic_energy": "Mn 47%, O 36%"}, {"frequency_cm-1": 248, "symmetry": "B3u (∥ a)", "relative_intensity": 0, "raman_active": false, "kinetic_energy": "Mn 88%"}, {"frequency_cm-1": 254, "symmetry": "B1u (∥ c)", "relative_intensity": 8, "raman_active": false, "kinetic_energy": "Mn 64%, O 28%"}, {"frequency_cm-1": 259, "symmetry": "B2g", "relative_intensity": null, "raman_active": true, "kinetic_energy": "Mn 44%, O 36%, P 20%"}, {"frequency_cm-1": 264, "symmetry": "Ag", "relative_intensity": null, "raman_active": true, "kinetic_energy": "Mn 80%"}, {"frequency_cm-1": 273, "symmetry": "B2g", "relative_intensity": null, "raman_active": true, "kinetic_energy": "Mn 73%, O 16%"}, {"frequency_cm-1": 279, "symmetry": "Au", "relative_intensity": null, "raman_active": false, "kinetic_energy": "O 95%", "motion": "stretches Bi–O"}, {"frequency_cm-1": 291, "symmetry": "B2u (∥ b)", "relative_intensity": 44, "raman_active": false, "kinetic_energy": "O 93%", "motion": "stretches Bi–O"}, {"frequency_cm-1": 292, "symmetry": "B1u (∥ c)", "relative_intensity": 40, "raman_active": false, "kinetic_energy": "O 54%, Mn 36%", "motion": "stretches Mn–O"}, {"frequency_cm-1": 293, "symmetry": "Ag", "relative_intensity": null, "raman_active": true, "kinetic_energy": "O 56%, Mn 31%", "motion": "stretches Mn–O"}, {"frequency_cm-1": 301, "symmetry": "B3u (∥ a)", "relative_intensity": 0, "raman_active": false, "kinetic_energy": "O 57%, Mn 34%", "motion": "stretches Mn–O"}, {"frequency_cm-1": 308, "symmetry": "B2g", "relative_intensity": null, "raman_active": true, "kinetic_energy": "O 53%, Mn 33%", "motion": "stretches Mn–O"}, {"frequency_cm-1": 319, "symmetry": "B3g", "relative_intensity": null, "raman_active": true, "kinetic_energy": "O 82%, Mn 17%", "motion": "stretches Mn–O"}, {"frequency_cm-1": 322, "symmetry": "B1g", "relative_intensity": null, "raman_active": true, "kinetic_energy": "O 84%, Mn 16%", "motion": "stretches Mn–O"}, {"frequency_cm-1": 334, "symmetry": "B2u (∥ b)", "relative_intensity": 41, "raman_active": false, "kinetic_energy": "O 96%", "motion": "stretches Bi–O"}, {"frequency_cm-1": 339, "symmetry": "Au", "relative_intensity": null, "raman_active": false, "kinetic_energy": "O 97%", "motion": "stretches Bi–O"}, {"frequency_cm-1": 356, "symmetry": "B2u (∥ b)", "relative_intensity": 26, "raman_active": false, "kinetic_energy": "O 91%", "motion": "stretches Mn–O"}, {"frequency_cm-1": 359, "symmetry": "Au", "relative_intensity": null, "raman_active": false, "kinetic_energy": "O 88%", "motion": "stretches Mn–O"}, {"frequency_cm-1": 364, "symmetry": "B2g", "relative_intensity": null, "raman_active": true, "kinetic_energy": "O 92%", "motion": "stretches Bi–O"}, {"frequency_cm-1": 365, "symmetry": "Ag", "relative_intensity": null, "raman_active": true, "kinetic_energy": "O 90%", "motion": "stretches Bi–O and Mn–O"}, {"frequency_cm-1": 380, "symmetry": "B3g", "relative_intensity": null, "raman_active": true, "kinetic_energy": "O 100%", "motion": "stretches Bi–O"}, {"frequency_cm-1": 387, "symmetry": "B1g", "relative_intensity": null, "raman_active": true, "kinetic_energy": "O 99%", "motion": "stretches Bi–O"}, {"frequency_cm-1": 391, "symmetry": "B1u (∥ c)", "relative_intensity": 4, "raman_active": false, "kinetic_energy": "O 96%", "motion": "bends PO₄ groups"}, {"frequency_cm-1": 392, "symmetry": "B3u (∥ a)", "relative_intensity": 7, "raman_active": false, "kinetic_energy": "O 95%", "motion": "bends PO₄ groups"}, {"frequency_cm-1": 401, "symmetry": "Ag", "relative_intensity": null, "raman_active": true, "kinetic_energy": "O 95%", "motion": "bends PO₄ groups"}, {"frequency_cm-1": 409, "symmetry": "B2g", "relative_intensity": null, "raman_active": true, "kinetic_energy": "O 93%", "motion": "bends PO₄ groups"}, {"frequency_cm-1": 418, "symmetry": "B1u (∥ c)", "relative_intensity": 35, "raman_active": false, "kinetic_energy": "O 90%", "motion": "stretches Bi–O"}, {"frequency_cm-1": 421, "symmetry": "B3u (∥ a)", "relative_intensity": 9, "raman_active": false, "kinetic_energy": "O 86%", "motion": "stretches Bi–O and Mn–O"}, {"frequency_cm-1": 433, "symmetry": "B1g", "relative_intensity": null, "raman_active": true, "kinetic_energy": "O 98%", "motion": "bends PO₄ groups"}, {"frequency_cm-1": 436, "symmetry": "Au", "relative_intensity": null, "raman_active": false, "kinetic_energy": "O 99%", "motion": "bends PO₄ groups"}, {"frequency_cm-1": 446, "symmetry": "B2u (∥ b)", "relative_intensity": 0, "raman_active": false, "kinetic_energy": "O 99%", "motion": "bends PO₄ groups"}, {"frequency_cm-1": 448, "symmetry": "B3g", "relative_intensity": null, "raman_active": true, "kinetic_energy": "O 99%", "motion": "bends PO₄ groups"}, {"frequency_cm-1": 452, "symmetry": "B3g", "relative_intensity": null, "raman_active": true, "kinetic_energy": "O 99%", "motion": "stretches Bi–O and Mn–O"}, {"frequency_cm-1": 454, "symmetry": "B1g", "relative_intensity": null, "raman_active": true, "kinetic_energy": "O 99%", "motion": "stretches Bi–O and Mn–O"}, {"frequency_cm-1": 480, "symmetry": "B3u (∥ a)", "relative_intensity": 35, "raman_active": false, "kinetic_energy": "O 87%", "motion": "stretches Mn–O"}, {"frequency_cm-1": 512, "symmetry": "Ag", "relative_intensity": null, "raman_active": true, "kinetic_energy": "O 91%", "motion": "stretches Bi–O and Mn–O"}, {"frequency_cm-1": 520, "symmetry": "B1u (∥ c)", "relative_intensity": 0, "raman_active": false, "kinetic_energy": "O 85%", "motion": "stretches Mn–O"}, {"frequency_cm-1": 530, "symmetry": "B2g", "relative_intensity": null, "raman_active": true, "kinetic_energy": "O 94%", "motion": "stretches Bi–O and Mn–O"}, {"frequency_cm-1": 532, "symmetry": "B2u (∥ b)", "relative_intensity": 5, "raman_active": false, "kinetic_energy": "O 67%, P 31%", "motion": "bends PO₄ groups"}, {"frequency_cm-1": 533, "symmetry": "B3g", "relative_intensity": null, "raman_active": true, "kinetic_energy": "O 67%, P 31%", "motion": "bends PO₄ groups"}, {"frequency_cm-1": 537, "symmetry": "Au", "relative_intensity": null, "raman_active": false, "kinetic_energy": "O 69%, P 29%", "motion": "bends PO₄ groups"}, {"frequency_cm-1": 539, "symmetry": "B1g", "relative_intensity": null, "raman_active": true, "kinetic_energy": "O 69%, P 29%", "motion": "bends PO₄ groups"}, {"frequency_cm-1": 540, "symmetry": "Ag", "relative_intensity": null, "raman_active": true, "kinetic_energy": "O 97%", "motion": "stretches Mn–O"}, {"frequency_cm-1": 540, "symmetry": "B2g", "relative_intensity": null, "raman_active": true, "kinetic_energy": "O 95%", "motion": "stretches Mn–O and Bi–O"}, {"frequency_cm-1": 549, "symmetry": "B3u (∥ a)", "relative_intensity": 4, "raman_active": false, "kinetic_energy": "O 78%, P 20%", "motion": "bends PO₄ groups"}, {"frequency_cm-1": 551, "symmetry": "B1u (∥ c)", "relative_intensity": 3, "raman_active": false, "kinetic_energy": "O 74%, P 25%", "motion": "bends PO₄ groups"}, {"frequency_cm-1": 558, "symmetry": "Ag", "relative_intensity": null, "raman_active": true, "kinetic_energy": "O 77%, P 19%", "motion": "bends PO₄ groups"}, {"frequency_cm-1": 559, "symmetry": "B2g", "relative_intensity": null, "raman_active": true, "kinetic_energy": "O 81%, P 19%", "motion": "bends PO₄ groups"}, {"frequency_cm-1": 584, "symmetry": "B1u (∥ c)", "relative_intensity": 0, "raman_active": false, "kinetic_energy": "O 98%", "motion": "stretches Bi–O"}, {"frequency_cm-1": 585, "symmetry": "B3u (∥ a)", "relative_intensity": 0, "raman_active": false, "kinetic_energy": "O 94%", "motion": "stretches Bi–O"}, {"frequency_cm-1": 599, "symmetry": "Ag", "relative_intensity": null, "raman_active": true, "kinetic_energy": "O 74%, P 26%", "motion": "bends PO₄ groups"}, {"frequency_cm-1": 606, "symmetry": "B1u (∥ c)", "relative_intensity": 12, "raman_active": false, "kinetic_energy": "O 74%, P 25%", "motion": "bends PO₄ groups"}, {"frequency_cm-1": 608, "symmetry": "B2g", "relative_intensity": null, "raman_active": true, "kinetic_energy": "O 78%, P 19%", "motion": "bends PO₄ groups"}, {"frequency_cm-1": 610, "symmetry": "B3u (∥ a)", "relative_intensity": 1, "raman_active": false, "kinetic_energy": "O 81%, P 17%", "motion": "bends PO₄ groups"}, {"frequency_cm-1": 958, "symmetry": "B3u (∥ a)", "relative_intensity": 6, "raman_active": false, "kinetic_energy": "O 96%", "motion": "stretches P–O"}, {"frequency_cm-1": 960, "symmetry": "B1u (∥ c)", "relative_intensity": 0, "raman_active": false, "kinetic_energy": "O 95%", "motion": "stretches P–O"}, {"frequency_cm-1": 961, "symmetry": "B2u (∥ b)", "relative_intensity": 100, "raman_active": false, "kinetic_energy": "O 56%, P 44%", "motion": "stretches P–O antisymmetrically"}, {"frequency_cm-1": 961, "symmetry": "Au", "relative_intensity": null, "raman_active": false, "kinetic_energy": "O 56%, P 44%", "motion": "stretches P–O antisymmetrically"}, {"frequency_cm-1": 961, "symmetry": "B2g", "relative_intensity": null, "raman_active": true, "kinetic_energy": "O 98%", "motion": "stretches P–O symmetrically"}, {"frequency_cm-1": 962, "symmetry": "Ag", "relative_intensity": null, "raman_active": true, "kinetic_energy": "O 97%", "motion": "stretches P–O symmetrically"}, {"frequency_cm-1": 976, "symmetry": "B1g", "relative_intensity": null, "raman_active": true, "kinetic_energy": "O 56%, P 44%", "motion": "stretches P–O antisymmetrically"}, {"frequency_cm-1": 977, "symmetry": "B3g", "relative_intensity": null, "raman_active": true, "kinetic_energy": "O 56%, P 44%", "motion": "stretches P–O antisymmetrically"}, {"frequency_cm-1": 1004, "symmetry": "B1u (∥ c)", "relative_intensity": 40, "raman_active": false, "kinetic_energy": "O 62%, P 38%", "motion": "stretches P–O antisymmetrically"}, {"frequency_cm-1": 1010, "symmetry": "Ag", "relative_intensity": null, "raman_active": true, "kinetic_energy": "O 60%, P 40%", "motion": "stretches P–O antisymmetrically"}, {"frequency_cm-1": 1032, "symmetry": "B3u (∥ a)", "relative_intensity": 42, "raman_active": false, "kinetic_energy": "O 62%, P 38%", "motion": "stretches P–O antisymmetrically"}, {"frequency_cm-1": 1054, "symmetry": "B2g", "relative_intensity": null, "raman_active": true, "kinetic_energy": "O 59%, P 41%", "motion": "stretches P–O antisymmetrically"}, {"frequency_cm-1": 1059, "symmetry": "B1u (∥ c)", "relative_intensity": 43, "raman_active": false, "kinetic_energy": "O 62%, P 38%", "motion": "stretches P–O antisymmetrically"}, {"frequency_cm-1": 1062, "symmetry": "Ag", "relative_intensity": null, "raman_active": true, "kinetic_energy": "O 62%, P 38%", "motion": "stretches P–O antisymmetrically"}, {"frequency_cm-1": 1084, "symmetry": "B3u (∥ a)", "relative_intensity": 36, "raman_active": false, "kinetic_energy": "O 60%, P 40%", "motion": "stretches P–O antisymmetrically"}, {"frequency_cm-1": 1119, "symmetry": "B2g", "relative_intensity": null, "raman_active": true, "kinetic_energy": "O 61%, P 39%", "motion": "stretches P–O antisymmetrically"}]}, "structure": {"cell": {"a": 12.091, "b": 5.389, "c": 8.109}, "sites": [["Bi", "4c", 0.0947, 0.25, 0.0123], ["Mn", "4c", 0.3982, 0.25, 0.1902], ["Mn", "4c", 0.4017, 0.25, 0.7931], ["P", "4c", 0.1974, 0.25, 0.4685], ["O", "4c", 0.2394, 0.25, 0.2891], ["O", "4c", 0.294, 0.25, 0.5902], ["O", "8d", 0.0057, 0.5027, 0.8341], ["O", "8d", 0.1263, 0.013, 0.492]], "relaxed_in": "r²SCAN+U (U = 1.7 eV on Mn)", "starting_structure": "a calculated one from the Materials Project"}, "ground_state": {"method": "r²SCAN+U", "program": "dft", "energy_above_hull_meV_per_atom": 0, "magnetic_order": "antiferromagnetic"}, "notes_on_the_results": {"notes": ["The Born charges, as means over directions and each element's atoms, are 3.57 for Bi, 2.43 for Mn, 3.67 for P and −2.02 for O. A line's dipole needn't follow from the mean Born charges, since their principal values run from 2.43 to 4.78 for Bi, from 1.82 to 3.06 for Mn and from −3.01 to −1.22 for O.", "The remaining notes are on the crystal's structure and ground state.", "The ground state's band edges weren't searched for again with spin–orbit coupling, so its gap with that may be too wide."]}, "run_times": {"this_property": ["r²SCAN+U finite-difference Γ-point phonons with their ground state (40 atoms, 36 k-points, spin-polarised): 89 min on 16 vCPUs (AMD EPYC).", "r²SCAN+U single point with Berry-phase polarisation, 37 runs (40 atoms, 72 k-points, spin-polarised): 4.3 to 12 min each on 16 vCPUs (AMD EPYC), summing to 4.7 h.", "HSE06 single point (40 atoms, 12 k-points, spin-polarised): 97 s on 16 vCPUs (AMD EPYC).", "HSE06 DFPT permittivity and Born charges with their ground state (40 atoms, 12 k-points, spin-polarised): 38 min on 32 vCPUs (AMD EPYC).", "Together these used 120 vCPU-hours."]}}